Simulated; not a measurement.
{"formula": "Mg3InSn", "space_group": "P2_1/m", "property": "Bader charges", "method": {"name": "r²SCAN, with Bader's analysis of the density", "program": "our DFT code", "known_error": "In our tests on over 100 crystals, our DFT code's and VASP's mean charges of an element differed by 0.01 e in the median, and by about 0.3 e at most, in perchlorates, where our DFT code's match a calculation with all the electrons."}, "notes": ["A Bader charge is not an oxidation state: in a salt it's usually smaller, and in an alloy it also counts how the atoms share the space.", "Our own script averages the atoms' charges, and gives any maximum of the density on a bond between two like atoms of a non-metal or metalloid to those atoms.", "Electrons between the atoms, as in an electride, count as an atom's unless the density has a maximum there.", "The values leave out spin–orbit coupling."], "structure": {"cell": {"a": 5.14, "b": 5.444, "c": 8.71, "beta": 106.29}, "sites": [["Mg", "2e", 0.0521, 0.25, 0.2937], ["Mg", "2e", 0.6591, 0.25, 0.4973], ["Mg", "2e", 0.8506, 0.25, 0.894], ["In", "2e", 0.2393, 0.25, 0.6705], ["Sn", "2e", 0.4577, 0.25, 0.11]], "relaxed_in": "r²SCAN", "starting_structure": "a calculated one from the Alexandria database"}, "values": {"mean_charges_e": {"Mg": 1.33, "In": -2.16, "Sn": -1.82}, "mean_basin_volumes_Å3": {"Mg": 9.3, "In": 45.4, "Sn": 43.7}}, "ground_state": {"method": "r²SCAN", "program": "our DFT code", "energy_above_hull_meV_per_atom": 149, "magnetic_order": "none"}, "run_times": {"this_property": ["Our DFT code, r²SCAN single point with Bader charges (10 atoms, 400 k-points): 13 s on 16 vCPUs (Intel Xeon)."]}}